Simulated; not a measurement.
{"formula": "C12H13NO5", "space_group": "P-1", "property": "band gap", "method": {"name": "HSE06, without phonons or spin–orbit coupling, but for the values that name the coupling", "program": "dft", "known_error": ""}, "notes": ["HSE06's band edges were sought on its k-mesh, at points where the ground state's bands lie at or near their edges, and where its own levels pointed to a narrower gap. So a place that symmetry doesn't fix is usually taken from those bands, and is only rough.", "Coordinates of k are in the reciprocal axes of the conventional cell."], "values": {"band_gap_eV": 3.58, "gap_type": "indirect", "valence_top_at": "Γ", "conduction_bottom_at": "zone-boundary point k = (0.5, 0, 0.5)", "least_direct_gap_eV": 3.72, "least_direct_gap_at": "near k = (0.21, 0.09, −0.02)", "band_gap_with_spin_orbit_eV": 3.58}, "structure": {"cell": {"a": 8.214, "b": 8.511, "c": 8.745, "alpha": 67.7, "beta": 78.88, "gamma": 82.22}, "sites": [["C", "2i", 0.0069, 0.272, 0.1215], ["C", "2i", 0.0195, 0.3043, 0.3837], ["C", "2i", 0.0419, 0.6425, 0.7661], ["C", "2i", 0.1182, 0.1295, 0.1557], ["C", "2i", 0.1325, 0.1615, 0.4209], ["C", "2i", 0.1774, 0.0789, 0.306], ["C", "2i", 0.2098, 0.1081, 0.7092], ["C", "2i", 0.2197, 0.0652, 0.5589], ["C", "2i", 0.269, 0.6438, 0.1993], ["C", "2i", 0.3085, 0.9334, 0.5187], ["C", "2i", 0.4154, 0.7843, 0.6077], ["C", "2i", 0.4319, 0.3128, 0.8874], ["H", "2i", 0.0178, 0.6293, 0.5302], ["H", "2i", 0.0422, 0.6829, 0.9951], ["H", "2i", 0.1291, 0.5319, 0.797], ["H", "2i", 0.1564, 0.064, 0.0686], ["H", "2i", 0.1722, 0.6077, 0.3075], ["H", "2i", 0.242, 0.7745, 0.1184], ["H", "2i", 0.2753, 0.5588, 0.1311], ["H", "2i", 0.3187, 0.3172, 0.8383], ["H", "2i", 0.3577, 0.9048, 0.7978], ["H", "2i", 0.4173, 0.3947, 0.9597], ["H", "2i", 0.4261, 0.6945, 0.3337], ["H", "2i", 0.46, 0.5025, 0.3294], ["H", "2i", 0.4632, 0.1824, 0.9663], ["O", "2i", 0.1252, 0.2333, 0.7229], ["O", "2i", 0.2849, 0.9409, 0.3656], ["O", "2i", 0.2957, 0.0077, 0.8273], ["O", "2i", 0.4397, 0.7659, 0.7519], ["O", "2i", 0.4737, 0.6834, 0.5335], ["N", "2i", 0.4312, 0.6293, 0.254]], "relaxed_in": "r²SCAN+rVV10", "starting_structure": "a measured one from the Crystallography Open Database"}, "ground_state": {"method": "r²SCAN+rVV10", "program": "dft", "energy_above_hull_meV_per_atom": 178, "band_gap_eV": 2.9, "magnetic_order": "none"}, "notes_on_the_results": {"notes": ["Spin–orbit coupling doesn't change the gap in r²SCAN on this structure, and so is taken not to change HSE06's."]}, "run_times": {"this_property": ["HSE06 single point with band energies (62 atoms, 3×3×3 k-mesh, bands at 8 k-points): 20 s on 32 vCPUs (AMD EPYC).", "r²SCAN single point, 2 runs (62 atoms): 12 s (3×3×3 k-mesh) and 16 s (80 k-points) on 16 vCPUs.", "r²SCAN single point with band energies, 3 runs (62 atoms, 3×3×3 k-mesh): from 14 s (bands at 15 k-points) to 30 s (bands at 93 k-points) on 16 vCPUs (Intel Xeon), summing to 65 s.", "r²SCAN+SOC single point with band energies (62 atoms, 3×3×3 k-mesh, with a search for the band edges over many further k-points): 32 s on 16 vCPUs (Intel Xeon).", "Together these used 44 vCPU-minutes.", "Of these, the runs added for a study of the band edges with spin–orbit coupling (methods run: r²SCAN, r²SCAN+SOC) used 33 vCPU-minutes.", "A calculation may also rest on runs that weren't added for it."]}}